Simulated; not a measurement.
{"formula": "BaGa2Br6", "space_group": "R3", "property": "Bader charges", "method": {"name": "r²SCAN+rVV10, with Bader's analysis of the density", "program": "our DFT code", "known_error": "In our tests on over 100 crystals, our DFT code's and VASP's mean charges of an element differed by 0.01 e in the median, and by about 0.3 e at most, in perchlorates, where our DFT code's match a calculation with all the electrons."}, "notes": ["A Bader charge is not an oxidation state: in a salt it's usually smaller, and in an alloy it also counts how the atoms share the space.", "Our own script averages the atoms' charges, and gives any maximum of the density on a bond between two like atoms of a non-metal or metalloid to those atoms.", "The remaining notes are on the crystal's structure and ground state.", "The gap of a halide in r²SCAN+rVV10 is typically 25 to 35% too narrow, by our tests."], "caution": "The crystal's structure or ground state is in some doubt; see the notes after the results.", "structure": {"cell": {"a": 7.038, "c": 22.167}, "sites": [["Ba", "3a", 0, 0, 0], ["Ga", "3a", 0, 0, 0.2774], ["Ga", "3a", 0, 0, 0.3858], ["Br", "9b", 0.0087, 0.3618, 0.093], ["Br", "9b", 0.0159, 0.6613, 0.9033]], "relaxed_in": "r²SCAN+rVV10", "starting_structure": "a calculated one from the Open Quantum Materials Database"}, "values": {"mean_charges_e": {"Ba": 1.58, "Ga": 0.95, "Br": -0.58}, "mean_basin_volumes_Å3": {"Ba": 29.1, "Ga": 16.1, "Br": 41.5}}, "ground_state": {"method": "r²SCAN+rVV10", "program": "our DFT code", "energy_above_hull_meV_per_atom": 36, "magnetic_order": "none"}, "notes_on_the_results": {"notes": ["The basins leave out 2% of the cell, where the density is under 0.001 electrons per bohr³.", "The remaining notes are on the crystal's structure and ground state.", "The crystal's relaxation moved far from the starting structure."]}, "run_times": {"this_property": ["Our DFT code, r²SCAN+rVV10 single point with Bader charges (9 atoms, 162 k-points): 68 s on 4 vCPUs (Intel Xeon)."]}}